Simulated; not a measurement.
{"formula": "Cs2OsI2Cl4", "space_group": "I4/mmm", "property": "band gap", "method": {"name": "HSE06, without phonons or spin–orbit coupling", "program": "dft", "known_error": "In our one test on a magnet of a 4d or 5d metal HSE06's gap was about 2 eV wider than the measured one, and in 44 magnetic insulators of 3d metals it missed by 0.7 eV on average."}, "notes": ["Whether the gap is direct is judged in the zone of the magnetic cell, which is twice as large as the crystal's primitive cell and folds its bands.", "Spin–orbit coupling, which is left out, may change this gap.", "The remaining notes are on the crystal's structure and ground state.", "The magnetic orders were compared without spin–orbit coupling, which is strong on Os, and can change which is lowest.", "r²SCAN+rVV10 can choose the wrong magnetic order, or give one to a crystal that really has none."], "caution": "The crystal's structure or ground state is in some doubt; see the notes after the results.", "structure": {"cell": {"a": 7.795, "c": 9.714}, "sites": [["Cs", "4d", 0, 0.5, 0.25], ["Os", "2a", 0, 0, 0], ["I", "4e", 0, 0, 0.2785], ["Cl", "8h", 0.2126, 0.2126, 0]], "relaxed_in": "r²SCAN+rVV10", "starting_structure": "a calculated one from the Alexandria database"}, "values": {"band_gap_eV": 1.28, "gap_type": "indirect", "least_direct_gap_eV": 1.43, "band_gap_with_spin_orbit_eV": null}, "ground_state": {"method": "r²SCAN+rVV10", "program": "dft", "energy_above_hull_meV_per_atom": 28, "band_gap_eV": 0.27, "band_gap_with_spin_orbit_eV": 0.28, "magnetic_order": "antiferromagnetic", "kind_of_order_is_decided_in_this_method": false}, "notes_on_the_results": {"notes": ["HSE06 with spin–orbit coupling isn't set up here for magnets. The change that the coupling makes in r²SCAN+rVV10 would leave a gap of 1.30 eV, but what it does to this partly filled shell there needn't hold in HSE06.", "The remaining notes are on the crystal's structure and ground state.", "The magnetic order is undecided, since the lowest states are too close to rank with confidence. The spins lie 7.3 Å or more apart and hardly couple, so they would be paramagnetic at all but the lowest temperatures.", "A distortion to a lower symmetry strains the crystal by up to 0.3%, which is averaged out in the structure that is given.", "By the formula's charges, its Os has four 5d electrons, and in an octahedron spin–orbit coupling usually leaves such an ion with no moment (J = 0). So the real crystal may well have no moments on Os, and no order of them. In our tests K₂OsBr₆ and Ba₂YIrO₆ kept their moments even with the coupling, though both are really non-magnetic (Warzanowski et al., doi:10.1103/PhysRevB.108.125120, 2023; and Hammerath et al., arXiv:1707.06027, 2017)."]}, "run_times": {"this_property": ["HSE06 single point with band energies (18 atoms, 16 k-points, bands at 3 k-points, spin-polarised): 1.7 min on 16 vCPUs (Intel Xeon)."]}}